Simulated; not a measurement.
{"material": "amorphous In₆₀Mg₂₉Ga₁₁ oxide", "family": "amorphous oxide semiconductors", "design": {"base": "In", "second": "Mg", "second_percent": 29, "third": "Ga", "third_percent": 11, "fourth": null, "fourth_percent": 0}, "nominal_atomic_percent": {"Ga": 4.67, "In": 25.48, "Mg": 12.31, "O": 57.54}, "method": "One cell of this glass, which learned potentials quenched from the melt and DFT then relaxed. One cell's values scatter about the glass's. Springs kept the hot anions from pairing. So fast a quench leaves more disorder than a real glass has, and the composition may really crystallise or unmix. VASP then calculated the cells in r²SCAN+rVV10 at one k-point, without spin. A cell counts as relaxed if no force is over 0.15 eV/Å. A learned potential proposes how the ions follow a strain or a field, and directions in which it slides are pinned. That can leave one cell's modulus a fifth too high. The moduli are Voigt's averages, an upper bound. Neighbours are counted within 1.32 times the cation's usual distance to its three nearest anions, and their means are over the cations. The mean bond length averages each kind of bond's median. The formation energy is from the elements' crystals and molecules, whose runs had their own cutoff and k-meshes, with no correction. The electrons' responses are plain r²SCAN's. ε∞ is from our DFT code, by perturbation theory on a 3×3×3 mesh, with the cells as VASP had relaxed them. The ions' part of κ is VASP's, with Born charges from a finite field at one k-point. The spectrum is VASP's, of independent electrons on a 3×3×3 mesh, with the empty bands raised by HSE06's shift. Tauc's line is fitted where α is 30,000 to 200,000 per cm, and no gap is given where it ends well below the cells' lowest transitions. The index is at 633 nm, from our DFT code's ε∞, with that spectrum's dispersion.", "check_against_measurements": {"summary": "Against measurements on dense films and bulk glasses of oxides and oxynitrides, this method's mean error, and its root-mean-square error in a change, were: density 1% low and 5% (45 cases); Young's modulus 18% low and 21% (29 cases); index 1% high and 3% (34 cases); dielectric constant κ 3% low and 37% (76 cases); Tauc gap 13% low and 23% (31 cases, and 1 with no value). Over amorphous materials of all sorts, they were 1% high and 2% for 50 bond lengths, and 1% high and 13% for 53 coordination numbers. No formation energy or thermal conductivity was compared. Those cases had ε∞ from VASP's finite field at one k-point, so the index and κ with our DFT code's ε∞ haven't been compared with measurements.", "properties": {"density": {"bar": "met", "least_change_taken_as_resolved": "12%"}, "Young's modulus": {"bar": "missed, with an error in a change of 21% (23% among films), against a bar of 11% and 64% for predicting no change", "least_change_taken_as_resolved": "26%"}, "refractive index": {"bar": "missed, with an error in a change of 4.1% among films, against a bar of 3.5% and 19% for predicting no change", "least_change_taken_as_resolved": "7%"}, "dielectric constant κ": {"bar": "missed, with an error in a change of 37% (45% among films), against a bar of 15% and 90% for predicting no change", "least_change_taken_as_resolved": "57%"}, "mean bond length": {"bar": "missed, with an error in a change of 2.7% among films, against a bar of 2% and 22% for predicting no change", "least_change_taken_as_resolved": "4%"}, "mean coordination number": {"bar": "missed, with an error in a change of 13% (15% among films), against a bar of 10% and 69% for predicting no change", "least_change_taken_as_resolved": "17%"}}}, "atoms_in_the_cell": {"Ga": 5, "In": 25, "Mg": 12, "O": 57}, "density_g_per_cm3": 6.007, "youngs_modulus_gpa": 129.795, "mean_coordination": 5.405, "mean_bond_length_angstrom": 2.112, "formation_energy_ev_per_atom": -2.101, "static_dielectric_constant": 14.255, "refractive_index": 2.063, "bulk_modulus_gpa": 123.098, "shear_modulus_gpa": 49.006, "electronic_dielectric_constant": 4.057, "hse06_gap_between_levels_at_gamma_ev": 2.646, "failures": [], "structure_from_the_learned_potential": {"cubic_cell_side_angstrom": 10.71, "positions_angstrom": {"Ga": [[8.569, 7.43, 2.654], [7.248, 7.901, 7.758], [5.146, 4.47, 9.891], [1.9, 1.357, 1.278], [1.696, 7.707, 7.977]], "In": [[1.209, 8.929, 2.93], [9.172, 2.224, 6.77], [4.839, 1.549, 9.923], [2.193, 4.526, 9.725], [6.661, 2.565, 4.52], [4.329, 6.863, 1.69], [9.763, 5.611, 7.817], [9.87, 0.095, 0.979], [2.661, 9.151, 10.668], [4.567, 9.347, 7.525], [9.409, 4.427, 4.464], [7.065, 4.558, 1.964], [6.68, 6.434, 5.197], [8.044, 3.223, 9.708], [7.199, 10.054, 4.266], [3.438, 3.029, 6.771], [4.087, 0.527, 4.765], [1.514, 2.814, 4.027], [9.797, 9.526, 8.563], [3.508, 8.075, 4.843], [1.094, 10.538, 6.141], [6.696, 9.168, 0.044], [10.704, 6.999, 10.654], [7.288, 1.492, 1.652], [10.348, 3.523, 1.264]], "Mg": [[6.386, 3.721, 7.268], [4.535, 10.481, 1.889], [4.275, 4.988, 4.29], [4.434, 6.233, 7.47], [9.616, 7.866, 5.713], [1.571, 5.839, 5.475], [6.822, 0.413, 7.134], [1.462, 5.987, 2.361], [0.543, 2.241, 8.837], [7.423, 6.311, 10.307], [4.049, 3.538, 1.935], [9.696, 1.046, 3.898]], "O": [[5.509, 0.046, 8.593], [2.21, 7.614, 1.316], [8.516, 10.704, 2.604], [9.087, 6.958, 9.302], [0.336, 4.485, 3.141], [7.993, 5.778, 3.511], [0.731, 8.724, 9.664], [5.53, 3.827, 3.246], [5.615, 7.657, 6.77], [3.88, 5.639, 9.202], [8.656, 4.744, 0.571], [10.383, 5.839, 5.783], [2.334, 1.487, 5.553], [7.483, 7.609, 1.248], [7.869, 3.828, 5.823], [3.32, 0.459, 0.323], [8.184, 6.72, 6.699], [3.338, 9.726, 3.389], [8.049, 0.975, 5.311], [10.317, 7.54, 2.063], [8.169, 8.227, 4.323], [5.0, 6.925, 3.902], [6.361, 2.941, 0.357], [10.608, 0.717, 7.714], [8.718, 9.852, 10.301], [3.169, 8.515, 8.769], [0.964, 6.137, 8.668], [8.182, 2.928, 3.009], [2.993, 2.032, 2.66], [8.115, 9.472, 7.302], [5.112, 2.11, 5.831], [6.398, 7.756, 9.325], [6.011, 0.304, 0.601], [5.298, 5.026, 6.093], [3.773, 3.381, 0.045], [5.817, 0.714, 3.279], [9.774, 3.589, 8.414], [0.314, 8.601, 6.965], [2.656, 4.237, 5.157], [0.879, 5.181, 0.547], [3.287, 5.235, 2.509], [3.037, 9.701, 6.126], [1.113, 10.267, 1.282], [0.258, 1.761, 2.469], [6.826, 4.825, 8.952], [1.046, 2.402, 10.696], [10.371, 2.552, 5.107], [1.73, 7.214, 4.045], [7.507, 2.052, 7.989], [2.791, 6.903, 6.581], [4.862, 3.064, 8.404], [1.901, 3.304, 8.063], [4.689, 8.732, 0.917], [5.714, 5.584, 0.705], [0.079, 10.048, 4.397], [5.68, 10.103, 5.713], [9.039, 1.935, 0.378]]}}, "structure_relaxed_by_dft": {"cubic_cell_side_angstrom": 10.693, "positions_angstrom": {"Ga": [[8.538, 7.438, 2.627], [7.223, 7.886, 7.714], [5.149, 4.464, 9.875], [1.889, 1.357, 1.296], [1.685, 7.672, 7.966]], "In": [[1.209, 8.906, 2.939], [9.166, 2.21, 6.763], [4.819, 1.546, 9.908], [2.184, 4.499, 9.739], [6.659, 2.56, 4.51], [4.325, 6.857, 1.679], [9.723, 5.599, 7.792], [9.837, 0.042, 0.944], [2.631, 9.138, 10.666], [4.558, 9.311, 7.528], [9.401, 4.419, 4.452], [7.063, 4.563, 1.944], [6.674, 6.4, 5.17], [8.049, 3.224, 9.694], [7.189, 10.036, 4.274], [3.448, 3.045, 6.761], [4.078, 0.533, 4.764], [1.527, 2.808, 4.034], [9.757, 9.475, 8.542], [3.528, 8.061, 4.85], [1.093, 10.519, 6.15], [6.626, 9.186, 10.678], [10.653, 6.967, 10.64], [7.292, 1.489, 1.652], [10.328, 3.519, 1.286]], "Mg": [[6.385, 3.708, 7.255], [4.518, 10.478, 1.895], [4.27, 4.98, 4.271], [4.43, 6.207, 7.461], [9.618, 7.848, 5.672], [1.571, 5.83, 5.466], [6.802, 0.417, 7.128], [1.477, 5.97, 2.359], [0.543, 2.225, 8.832], [7.402, 6.329, 10.271], [4.064, 3.511, 1.941], [9.701, 1.03, 3.891]], "O": [[5.509, 0.022, 8.609], [2.213, 7.589, 1.323], [8.517, 10.679, 2.598], [9.051, 6.99, 9.251], [0.351, 4.487, 3.151], [7.986, 5.772, 3.484], [0.691, 8.716, 9.684], [5.54, 3.829, 3.246], [5.584, 7.632, 6.714], [3.86, 5.631, 9.191], [8.666, 4.769, 0.55], [10.37, 5.832, 5.764], [2.333, 1.488, 5.564], [7.462, 7.637, 1.207], [7.86, 3.831, 5.813], [3.295, 0.461, 0.313], [8.171, 6.706, 6.658], [3.338, 9.707, 3.391], [8.042, 0.981, 5.299], [10.296, 7.552, 2.058], [8.144, 8.21, 4.31], [5.003, 6.908, 3.88], [6.374, 2.968, 0.37], [10.582, 0.703, 7.72], [8.642, 9.864, 10.243], [3.136, 8.52, 8.764], [0.939, 6.107, 8.664], [8.197, 2.944, 2.992], [3.026, 2.004, 2.679], [8.082, 9.469, 7.269], [5.117, 2.107, 5.834], [6.337, 7.739, 9.274], [5.98, 0.337, 0.613], [5.28, 4.996, 6.083], [3.778, 3.364, 0.057], [5.82, 0.725, 3.284], [9.767, 3.578, 8.395], [0.305, 8.577, 6.956], [2.659, 4.236, 5.152], [0.868, 5.174, 0.565], [3.295, 5.206, 2.495], [3.028, 9.683, 6.131], [1.098, 10.248, 1.301], [0.288, 1.773, 2.489], [6.838, 4.834, 8.919], [1.049, 2.419, 10.689], [10.362, 2.543, 5.105], [1.745, 7.197, 4.045], [7.495, 2.05, 7.982], [2.793, 6.877, 6.577], [4.873, 3.053, 8.398], [1.927, 3.266, 8.076], [4.675, 8.734, 0.916], [5.719, 5.597, 0.69], [0.08, 10.02, 4.403], [5.664, 10.086, 5.714], [9.04, 1.925, 0.385]]}}, "run_times": ["r²SCAN response to a field in our DFT code, 4 runs (99 to 101 atoms): 26 to 34 s each on one H100."]}